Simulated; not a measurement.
{"formula": "Ba2HgS5", "space_group": "Pnma", "property": "relaxed structure and ground state", "method": {"name": "optB86b-vdW", "program": "VASP 6.6.1", "in_general": "The crystal is relaxed with density functional theory in VASP, a plane-wave PAW code, using optB86b-vdW, a nonlocal van der Waals functional, with spin. DFT starts from a learned potential's guess (PET-MAD or PET-OMat) where that lies near the starting structure, and from the starting structure too where the guess goes far. A few collinear magnetic orders are tried wherever a moment survives, and the relaxation keeps the starting symmetry unless such an order lowers it. All this is at 0 K, for perfectly ordered crystals, without zero-point energy, spin–orbit coupling or a Hubbard U. VASP gives the energies, forces and stresses, and our own optimiser moves the atoms and the cell, with the stress corrected for the finite cutoff."}, "values": {"volume_Å3_per_atom": 27.2, "density_g_per_cm3": 4.85, "formation_energy_eV_per_atom": -1.259, "band_gap_eV": 1.6, "least_direct_gap_eV": 1.6, "magnetic_order": "none"}, "structure": {"cell": {"a": 12.173, "b": 8.591, "c": 8.324}, "sites": [["Ba", "8d", 0.1878, 0.0067, 0.1439], ["Hg", "4c", 0.4914, 0.25, 0.9842], ["S", "4c", 0.1787, 0.25, 0.444], ["S", "4c", 0.3036, 0.25, 0.9097], ["S", "4c", 0.4733, 0.25, 0.4328], ["S", "8d", 0.0681, 0.5478, 0.8035]], "relaxed_in": "optB86b-vdW", "starting_structure": "a measured one from the Crystallography Open Database", "before_relaxation": {"space_group": "Pnma", "cell": {"a": 12.19, "b": 8.677, "c": 8.371}, "sites": [["Ba", "8d", 0.1895, 0.0067, 0.1435], ["Hg", "4c", 0.491, 0.25, 0.9878], ["S", "4c", 0.177, 0.25, 0.4436], ["S", "4c", 0.3062, 0.25, 0.9091], ["S", "4c", 0.4736, 0.25, 0.4327], ["S", "8d", 0.0674, 0.5513, 0.8046]]}}, "measured": ["Measured at an unlisted temperature: a = 12.190 Å, b = 8.677 Å and c = 8.371 Å (Islam et al., Inorganic Chemistry, 2014; COD 4338118). The relaxed volume is 1.7% smaller. In the measured cell, the relaxed fractional coordinates put every atom within 0.04 Å of its measured place."], "notes_on_the_results": {"notes": ["Relaxed Ba₂HgS₅: space group Pnma, 32 atoms in the primitive cell, 27.20 Å³ per atom, 4.85 g/cm³", "Neighbours: Ba has 9 S at 3.13 to 3.43 Å. Hg has 4 S (1 at 2.36, 1 at 2.37 and 2 at 3.26 Å, the nearest two 180° apart) [HgS₄, with angles of 64, 90 and 180°; 2 more S at 3.63 Å]. S1 has 1 Hg at 2.36 Å and 4 Ba (2 at 3.20 and 2 at 3.26 Å). S2 has 1 Hg at 2.37 Å and 4 Ba (2 at 3.13 and 2 at 3.19 Å). S3 has 2 S at 2.11 Å (111° apart) and 4 Ba (2 at 3.40 and 2 at 3.43 Å). S4 has 1 S at 2.11 Å, 3 Ba (1 at 3.17, 1 at 3.22 and 1 at 3.27 Å) and 1 Hg at 3.26 Å.", "Formation energy: −1.259 eV per atom, from bcc Ba (space group Im-3m), β-Hg (space group I4/mmm; optB86b-vdW puts this form 20 meV per atom lower than α-Hg) and orthorhombic S₈ (space group Fddd).", "Magnetism: no moments survive from a start with parallel spins.", "Band gap (optB86b-vdW): 1.60 eV, direct, at a point near k = (0, 0, 0.42). Here k is in the reciprocal axes of the conventional cell."]}, "run_times": {"this_calculation": ["The learned potential PET-MAD, first guess at the structure, which DFT may not use (32 atoms): 11 s on 4 vCPUs (AMD EPYC).", "VASP, optB86b-vdW single point, 2 runs (32 atoms): 3.7 min (8 k-points, spin-polarised, light settings) and 4.5 min (24 k-points) on 32 vCPUs (AMD EPYC).", "The learned potential PET-OMat, finite-difference Hessian to precondition DFT's relaxation (32 atoms): 12 s on 4 vCPUs (AMD EPYC).", "VASP, optB86b-vdW relaxation (32 atoms, 8 k-points, 4 steps): 6.7 min on 32 vCPUs (AMD EPYC).", "VASP, optB86b-vdW single point with band energies (32 atoms, 18 k-points, bands at 59 k-points): 12 min on 32 vCPUs (AMD EPYC).", "Together these used 14 vCPU-hours."]}}